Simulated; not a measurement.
{"formula": "CaFeSnF6", "space_group": "P4_2nm", "property": "refractive index and optical absorption", "method": {"name": "r²SCAN+U by independent particles, moved to HSE06's gap, without excitons, local fields, phonons or spin–orbit coupling", "program": "dft", "known_error": "We have no test on magnets, and in our tests on 54 other crystals with direct gaps over 1.2 eV, it missed the refractive index measured below the gap by 3% on average."}, "notes": ["In a magnet one shift for all transitions is crude, and those within an ion's own shell, which colour many such crystals, are missing.", "The onsets share the error of HSE06's gap. In our tests on 44 magnetic insulators of 3d metals, HSE06 missed the measured gap, mostly an edge of absorption, by 0.7 eV on average, and was usually too wide.", "The remaining notes are on the crystal's structure and ground state.", "In our tests on five chlorides and bromides, the gap in r²SCAN with a U was up to 1.5 eV too narrow. We have tested no fluoride, whose gap may be several eV too narrow.", "r²SCAN+U can choose the wrong magnetic order, or give one to a crystal that really has none."], "caution": "The crystal's structure or ground state is in some doubt; see the notes after the results.", "values": {"refractive_index_at_long_wavelengths": 1.63, "electronic_permittivity": 2.67, "refractive_index_at_589_nm": 1.67, "refractive_index_at_589_nm_by_polarisation": {"across c": 1.66, "along c": 1.67}, "birefringence_at_long_wavelengths": 0.009, "birefringence_at_589_nm": 0.006, "abbe_number": 26, "onset_of_direct_absorption_at_1_per_μm_eV": 4.19, "onset_above_band_gap_eV": 0.17, "onset_of_direct_absorption_at_10_per_μm_eV": 4.94, "direct_absorption_at_589_nm_per_μm": 0, "efficiency_of_an_ideal_solar_cell_0.5_μm_thick_by_direct_absorption_percent": 0.0}, "structure": {"cell": {"a": 5.165, "c": 10.591}, "sites": [["Ca", "2a", 0, 0, 0], ["Fe", "2a", 0, 0, 0.3359], ["Sn", "2a", 0, 0, 0.664], ["F", "4c", 0.179, 0.179, 0.1745], ["F", "4c", 0.1874, 0.1874, 0.5014], ["F", "4c", 0.2331, 0.2331, 0.8604]], "relaxed_in": "r²SCAN+U (U = 2.5 eV on Fe)", "starting_structure": "a calculated one from the Alexandria database"}, "ground_state": {"method": "r²SCAN+U", "program": "dft", "energy_above_hull_meV_per_atom": 102, "magnetic_order": "ferromagnetic", "kind_of_order_is_decided_in_this_method": false}, "notes_on_the_results": {"notes": ["Every transition is moved up by 0.53 eV, which makes the least direct gap 4.08 eV, as in HSE06. The band gap in HSE06 is 4.02 eV, and without phonons nothing is absorbed between the two.", "The transition across r²SCAN+U's least direct gap, at R, is weak: its Kane energy 2|p|²/m is 0.05 eV, as a mean over polarisations (0.04 across c and 0.07 along c). Several states lie at each end, and the Kane energy is summed over those at one end. The first transition at that point whose mean Kane energy is 1 eV or more lies 0.80 eV higher.", "The polarisations' onsets lie close together: their spread, from where one reaches 1 per μm to where all do, is 0.04 eV.", "Up to 11 eV, the mean ε₂, smoothed by 0.1 eV, has peaks of 2.7 at 5.4 eV, 2.5 at 6.5 eV, 2.3 at 8.6 eV and 2.0 at 10.4 eV.", "The remaining notes are on the crystal's structure and ground state.", "The magnetic order is undecided, since the lowest states are too close to rank with confidence."]}, "run_times": {"this_property": ["HSE06 single point with band energies (18 atoms, 16 k-points, bands at 3 k-points, spin-polarised): 28 s on 16 vCPUs (AMD EPYC).", "r²SCAN+U single point with independent-particle optics (18 atoms, 128 k-points, 165 bands, k·p interpolation between the k-points, spin-polarised): 2.9 min on 4 vCPUs (AMD EPYC).", "r²SCAN+U single point with independent-particle optics (18 atoms, 128 k-points, 1 k-point for the optics, 53 empty bands, spin-polarised): 2.6 min on 4 vCPUs (AMD EPYC).", "Together these used 29 vCPU-minutes."]}}